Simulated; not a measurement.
{"formula": "Sr3Ir4Si4", "space_group": "I-43m", "property": "Bader charges", "method": {"name": "r²SCAN, with Bader's analysis of the density", "program": "our DFT code", "known_error": "In our tests on over 100 crystals, our DFT code's and VASP's mean charges of an element differed by 0.01 e in the median, and by about 0.3 e at most, in perchlorates, where our DFT code's match a calculation with all the electrons."}, "notes": ["A Bader charge is not an oxidation state: in a salt it's usually smaller, and in an alloy it also counts how the atoms share the space.", "Our own script averages the atoms' charges, and gives any maximum of the density on a bond between two like atoms of a non-metal or metalloid to those atoms.", "Electrons between the atoms, as in an electride, count as an atom's unless the density has a maximum there.", "The values leave out spin–orbit coupling."], "values": {"mean_charges_e": {"Sr": 1.37, "Ir": -1.68, "Si": 0.65}, "mean_basin_volumes_Å3": {"Sr": 17.8, "Ir": 25.6, "Si": 15.1}}, "structure": {"cell": {"a": 7.562}, "sites": [["Sr", "6b", 0, 0.5, 0.5], ["Ir", "8c", 0.1376, 0.1376, 0.1376], ["Si", "8c", 0.3166, 0.3166, 0.3166]], "relaxed_in": "r²SCAN", "starting_structure": "a calculated one, made by putting other elements into a structure from the Materials Project or the Crystallography Open Database and relaxing it with the learned potential PET-OMat"}, "ground_state": {"method": "r²SCAN", "program": "our DFT code", "energy_above_hull_meV_per_atom": 13, "magnetic_order": "none"}, "run_times": {"this_property": ["Our DFT code, r²SCAN single point with Bader charges (11 atoms, 8×8×8 k-mesh): 35 s on 4 vCPUs (Intel Xeon)."]}}